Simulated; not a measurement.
{"formula": "Ti2Ta", "space_group": "P-1", "property": "plasma frequency and Fermi velocity", "method": {"name": "r²SCAN", "program": "The DFT code and BoltzTraP2 26.3.1", "known_error": "In our tests on 28 metals, its plasma frequencies missed the measured ones by 13% in the median and were mostly too high, most of all in the magnets Fe and FeSn, at 1.7 and 2.6 times the measured."}, "notes": ["BoltzTraP2 interpolated the bands from 8068 irreducible k-points. The sums over the Fermi surface are at 300 K, without spin–orbit coupling. The plasma frequency is Drude's, unscreened. All electrons are taken to have one mean free path λ, which isn't calculated. Correlations that make electrons heavier are left out.", "These are the figures of the magnetic order that is given, and can change much with that order."], "caution": "The crystal's structure or ground state is in some doubt; see the notes after the results.", "values": {"plasma_frequency_eV": 3.47, "rms_fermi_velocity_1e5_m_per_s": 2.6, "resistivity_times_mean_free_path_1e-16_ohm_m2": 11.7, "lowest_plasma_frequency_eV": 3.22, "highest_plasma_frequency_eV": 3.83, "resistivity_times_mean_free_path_along_best_axis_1e-16_ohm_m2": 9.64, "resistivity_times_mean_free_path_along_worst_axis_1e-16_ohm_m2": 13.9, "spin_polarisation_of_current_percent": 9}, "structure": {"cell": {"a": 2.834, "b": 5.485, "c": 7.135, "alpha": 77.86, "beta": 83.66, "gamma": 77.51}, "sites": [["Ti", "2i", 0.0512, 0.4211, 0.3293], ["Ti", "2i", 0.3815, 0.9, 0.3336], ["Ta", "2i", 0.2497, 0.7549, 0.986]], "relaxed_in": "r²SCAN", "starting_structure": "a calculated one from the Alexandria database"}, "ground_state": {"method": "r²SCAN", "program": "dft", "energy_above_hull_meV_per_atom": 71, "magnetic_order": "ferrimagnetic", "kind_of_order_is_decided_in_this_method": false}, "notes_on_the_results": {"notes": ["The plasma frequency is 3.83 eV at 12° from b, 3.34 at 21° from the normal to the bc plane and 3.22 at 20° from c, with a root mean square of 3.47.", "The resistivity times λ is 9.64 × 10⁻¹⁶ Ω m² at 14° from b, 12.5 at 20° from c and 13.9 at 21° from the normal to the bc plane, with a harmonic mean of 11.7.", "The mean plasma frequency is 2.56 eV for the majority spin and 2.34 eV for the minority spin, which add in squares. In these sums the two spins have 0.65 and 0.55 states per eV and atom, with root-mean-square velocities of 2.60 and 2.60 × 10⁵ m/s. With one relaxation time, the current's spin polarisation is 9%, in favour of the majority spin.", "The remaining notes are on the crystal's structure and ground state.", "DFT often gives a metal weak moments that the real one lacks, so this one's may not be real."]}, "run_times": {"this_property": ["r²SCAN single point with band energies, 16 runs (6 atoms, 960 k-points, spin-polarised): from 21 s (bands at 907 k-points) to 81 s (bands at 1,008 k-points) on 16 vCPUs, summing to 13 min.", "BoltzTraP2, band interpolation and Boltzmann transport, 3 runs (6 atoms): from 7 s (14 bands, 338 irreducible k-points) to 55 s (15 bands, 2,722 irreducible k-points) on 4 vCPUs (AMD EPYC), summing to 73 s.", "BoltzTraP2, band interpolation and Boltzmann transport (6 atoms, 15 bands, 8,068 irreducible k-points): 3.2 min on 32 vCPUs (AMD EPYC).", "Together these used 5.1 vCPU-hours."]}}